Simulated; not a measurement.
{"formula": "K3CoF6", "space_group": "C2/m", "property": "Bader charges", "method": {"name": "r²SCAN+U (U = 2.3 eV on Co), with Bader's analysis of the density", "program": "our DFT code", "known_error": "In our tests on over 100 crystals, our DFT code's and VASP's mean charges of an element differed by 0.01 e in the median, and by about 0.3 e at most, in perchlorates, where our DFT code's match a calculation with all the electrons."}, "notes": ["A Bader charge is not an oxidation state: in a salt it's usually smaller, and in an alloy it also counts how the atoms share the space.", "Our own script averages the atoms' charges, and gives any maximum of the density on a bond between two like atoms of a non-metal or metalloid to those atoms.", "The remaining notes are on the crystal's structure and ground state.", "In our tests on five chlorides and bromides, the gap in r²SCAN with a U was up to 1.5 eV too narrow. We have tested no fluoride, whose gap may be several eV too narrow.", "r²SCAN+U can choose the wrong magnetic order, or give one to a crystal that really has none.", "With a U, an order of the d orbitals can distort a crystal far more than it really does."], "values": {"mean_charges_e": {"K": 0.9, "Co": 1.99, "F": -0.78}, "mean_basin_volumes_Å3": {"K": 19.6, "Co": 7.2, "F": 16.1}}, "structure": {"cell": {"a": 10.35, "b": 6.025, "c": 6.216, "beta": 122.82}, "sites": [["K", "2a", 0, 0, 0], ["K", "4i", 0.2415, 0, 0.7308], ["Co", "2d", 0, 0.5, 0.5], ["F", "4i", 0.2909, 0, 0.1975], ["F", "8j", 0.055, 0.2738, 0.349]], "relaxed_in": "r²SCAN+U (U = 2.3 eV on Co)", "starting_structure": "a calculated one from the Materials Cloud three-dimensional crystals database, as copied in the data set Massive Atomic Diversity"}, "ground_state": {"method": "r²SCAN+U", "program": "our DFT code", "energy_above_hull_meV_per_atom": 6, "magnetic_order": "antiferromagnetic"}, "notes_on_the_results": {"notes": ["The remaining notes are on the crystal's structure and ground state.", "The crystal's relaxation began in space group Fm-3m with 10 atoms in the primitive cell, and didn't keep that symmetry.", "The crystal lies 6 meV per atom above another structure of this formula, one built by analogy with a form of Na₃NiF₆, in space group P2_1/c."]}, "run_times": {"this_property": ["Our DFT code, r²SCAN+U single point with Bader charges (20 atoms, 120 k-points, spin-polarised): 37 s on 16 vCPUs (AMD EPYC)."]}}